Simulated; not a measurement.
{"formula": "Ba2Au4In3Bi", "space_group": "P-4m2", "property": "relaxed structure and formation energy", "method": {"name": "r²SCAN", "program": "dft", "known_error": "On alloys and other crystals with few anions or none in our tests, it missed measured formation enthalpies by 0.05 eV per atom and volumes by 1.5% on average. Its competing phases and elements may have used any of our builds. Put on one zero, their energies agreed within 0.13 meV per atom in nine of ten, but about one magnetic run in fifty ended in another state."}, "notes": ["A learned potential took the relaxation's first steps, and DFT finished it. No distortion of lower symmetry was looked for, except any that an order of spins or orbitals brings, so the crystal may be unstable against one.", "The values with spin–orbit coupling rest on a further run, with no atom moved. All the others leave it out.", "The hull is built from a list of measured and predicted phases of these elements, in the same method. Most of those were relaxed by a learned potential and then loosely by DFT, which in a few left the potential's cell as it was.", "In our tests the cohesive energies of 22 transition metals missed by 0.4 eV per atom on average, and a compound carries its elements' errors in proportion.", "Without spin–orbit coupling, which lowers free atoms of Tl, Pb, Bi and Po, the cohesive energy is too high.", "The states at the Fermi level are averaged over about 0.1 eV.", "A label such as Au1 counts that element's sites, in the structure's order.", "Our list of phases has no other structure of this formula, so none was compared."], "values": {"formation_energy_eV_per_atom": -0.623, "energy_above_hull_meV_per_atom": 65, "cohesive_energy_eV_per_atom": 3.35, "band_gap_eV": 0.0, "states_at_fermi_level_per_eV_per_atom": 0.61, "unenhanced_sommerfeld_coefficient_mJ_per_K2_per_mol_of_atoms": 1.43, "density_g_per_cm3": 9.83, "volume_Å3_per_atom": 27.29, "magnetic_order": "none", "formation_energy_with_spin_orbit_eV_per_atom": -0.62, "band_gap_with_spin_orbit_eV": 0.0, "states_at_fermi_level_with_spin_orbit_per_eV_per_atom": 0.63, "dimensions_of_bonding": 3, "is_polar": false, "nearest_neighbours_Å": {"Au–In": 2.71, "Au–Bi": 2.93, "Ba–Au": 3.63}, "neighbours": {"Ba": "8 Au (4 at 3.63 and 4 at 3.78 Å), 7 In (2 at 3.74, 1 at 3.81 and 4 at 3.84 Å) and 2 Bi at 3.74 Å", "Au1 and Au2": "4 In at 2.78 Å, 4 Au at 3.56 Å and 4 Ba at 3.63 Å", "Au3": "3 In (1 at 2.71 and 2 at 2.93 Å), 2 Bi at 2.93 Å and 4 Ba at 3.78 Å", "In1": "4 Au at 2.93 Å, 4 Bi at 3.56 Å and 4 Ba at 3.74 Å [distorted cuboctahedron]", "In2": "5 Au (1 at 2.71 and 4 at 2.78 Å) and 5 Ba (1 at 3.81 and 4 at 3.84 Å)", "Bi": "4 Au at 2.93 Å, 4 In at 3.56 Å and 4 Ba at 3.74 Å [distorted cuboctahedron]"}, "lowest_mixture_of_other_formulas": [{"formula": "BaAu3In3", "space_group": "Pmmn", "share_of_atoms": 0.7, "formation_energy_eV_per_atom": -0.584, "structure_is_by_analogy": true}, {"formula": "BaAuBi", "space_group": "P6_3/mmc", "share_of_atoms": 0.3, "formation_energy_eV_per_atom": -0.934}], "energy_above_that_mixture_meV_per_atom": 65}, "structure": {"cell": {"a": 5.032, "c": 10.779}, "sites": [["Ba", "2g", 0, 0.5, 0.2433], ["Au", "1a", 0, 0, 0], ["Au", "1b", 0.5, 0.5, 0], ["Au", "2g", 0, 0.5, 0.6387], ["In", "1c", 0.5, 0.5, 0.5], ["In", "2g", 0, 0.5, 0.8901], ["Bi", "1d", 0, 0, 0.5]], "relaxed_in": "r²SCAN", "before_relaxation": {"source": "a calculated one from the Alexandria database", "space_group": "P-4m2", "cell": {"a": 5.063, "c": 10.985}, "sites": [["Ba", "2g", 0, 0.5, 0.2409], ["Au", "1a", 0, 0, 0], ["Au", "1b", 0.5, 0.5, 0], ["Au", "2g", 0, 0.5, 0.6388], ["In", "1c", 0.5, 0.5, 0.5], ["In", "2g", 0, 0.5, 0.8883], ["Bi", "1d", 0, 0, 0.5]]}}, "notes_on_the_results": {"notes": ["The formation energy is relative to bcc Ba, fcc Au, tetragonal In and rhombohedral Bi.", "No lower state came from starting with parallel spins."]}, "run_times": {"relaxation_and_ground_state": ["The learned potential PET-MAD, first guess at the structure, which DFT may not use (10 atoms): 9 s on 4 vCPUs (Intel Xeon).", "r²SCAN single point, 5 runs (10 atoms): from 21 s (128 k-points, light settings) to 46 s (300 k-points) on 4 vCPUs (Intel Xeon), summing to 2.9 min.", "r²SCAN relaxation (10 atoms, 144 k-points, 7 steps): 11 s on 16 vCPUs (AMD EPYC).", "r²SCAN single point with band energies (10 atoms, 192 k-points, bands at 102 k-points): 22 s on 16 vCPUs (Intel Xeon).", "r²SCAN single point with density of states (10 atoms, 64 k-points, 512-point k-mesh for the density of states): 49 s on 4 vCPUs (Intel Xeon).", "r²SCAN+SOC single point with density of states (10 atoms, 64 k-points, 512-point k-mesh for the density of states): 48 s on 16 vCPUs (Intel Xeon).", "Together these used 37 vCPU-minutes."]}}